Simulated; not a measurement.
{"formula": "Fr2PuO3", "space_group": "Cmc2_1", "property": "refractive index and optical absorption", "method": {"name": "r²SCAN+rVV10 by independent particles, moved to HSE06's gap, without excitons, local fields, phonons or spin–orbit coupling", "program": "dft", "known_error": "We have no test on magnets, and in our tests on 54 other crystals with direct gaps over 1.2 eV, it missed the refractive index measured below the gap by 3% on average."}, "notes": ["Spin–orbit coupling, which is left out, splits a partly filled f shell, and may change the gap and this spectrum markedly.", "The onsets share the error of HSE06's gap. We have no test on such magnets, and in our tests on four magnetic dioxides of actinides HSE06 missed the measured gap by 0.3 eV on average.", "Coordinates of k are in the reciprocal axes of the conventional cell.", "The remaining notes are on the crystal's structure and ground state.", "Nearly all the compounds of Fr from which the hull is built are copies of like elements' compounds, so a missing competing phase is likelier than usual.", "A partly filled 5f shell has several states in r²SCAN, and a calculation can end in one that is up to 0.1 eV per atom above the lowest, with another gap and another ranking of the magnetic orders.", "r²SCAN puts the filled 5f levels of plutonium too high and the empty ones too low, so the real gap may be much wider than r²SCAN's, as it was by 1.5 to 2 eV in our tests of three dioxides.", "r²SCAN+rVV10 can choose the wrong magnetic order, or give one to a crystal that really has none."], "caution": "Some of these results are doubtful; see the notes after them.", "values": {"refractive_index_at_long_wavelengths": 1.91, "electronic_permittivity": 3.63, "refractive_index_at_589_nm": 1.95, "refractive_index_at_589_nm_by_polarisation": {"along a": 1.88, "along b": 1.97, "along c": 1.99}, "birefringence_at_long_wavelengths": 0.086, "birefringence_at_589_nm": 0.104, "abbe_number": 29, "onset_of_direct_absorption_at_1_per_μm_eV": 3.32, "onset_above_band_gap_eV": 0.17, "onset_of_direct_absorption_at_10_per_μm_eV": 4.65, "direct_absorption_at_589_nm_per_μm": 0, "efficiency_of_an_ideal_solar_cell_0.5_μm_thick_by_direct_absorption_percent": 1.5}, "structure": {"cell": {"a": 11.679, "b": 7.7, "c": 6.484}, "sites": [["Fr", "8b", 0.1653, 0.1423, 0], ["Pu", "4a", 0, 0.4168, 0.475], ["O", "4a", 0, 0.1556, 0.4339], ["O", "8b", 0.1183, 0.4889, 0.7327]], "relaxed_in": "r²SCAN+rVV10", "starting_structure": "a guess, made by putting other elements into another crystal's structure, with its cell estimated from like compounds, by learned potentials and a fit to DFT's volumes"}, "ground_state": {"method": "r²SCAN+rVV10", "program": "dft", "energy_above_hull_meV_per_atom": 0, "magnetic_order": "antiferromagnetic"}, "notes_on_the_results": {"notes": ["Every transition is moved up by 1.80 eV, which makes the least direct gap 3.16 eV, as in HSE06. That is also its band gap, to within 0.02 eV.", "The transition across r²SCAN+rVV10's least direct gap, at the zone-boundary point k = (0.5, 0.5, 0), is forbidden or nearly so: its Kane energy 2|p|²/m is under 0.01 eV. No transition at that point up to 3.0 eV higher has a mean Kane energy of 1 eV.", "Some polarisation reaches 1 per μm at 3.30 eV, and at 3.59 eV all of them do, a spread of 0.28 eV. By axis, it is first reached at 3.58 eV along a, 3.41 eV along b and 3.30 eV along c. In between, the strongest absorption falls back to 0.88 per μm, at 3.54 eV.", "Up to 10 eV, the mean ε₂, smoothed by 0.1 eV, has peaks of 2.7 at 7.2 eV and 3.0 at 8.6 eV.", "Sunlight (AM1.5G) offers 1.2 mA/cm² above the band gap of 3.15 eV, of which a film 500 nm thick on a mirror, with no reflection at its front, absorbs 0.6. With only the radiative loss of a perfect absorber with that gap, a film's efficiency would be 1.5%. That is as uncertain as the absorption near the edge.", "The shift exceeds the gap that it corrects, so the strength of the absorption near the edge is uncertain. Where that absorption is strong, the index is uncertain too, even at long wavelengths. In a magnet one shift for all transitions is crude, and those within an ion's own shell, which colour many such crystals, are missing. Its magnetic order, with its orbitals, has less symmetry than the given structure, and so adds to any difference between polarisations. Domains, or warmth, would average that part out. With Pu, spin–orbit coupling could lower the edge by anything from almost nothing to about 1.2 eV, and no value from this spectrum is corrected for that. If p, d or f levels of Pu form a band edge, spin–orbit coupling mixes them, which can brighten a weak or forbidden transition, though not one that parity forbids, and can shrink the spread between polarisations. r²SCAN+rVV10 misplaces the f levels of Pu, so the transitions from or to them are unreliable.", "The order of its spins splits polarisations that the given structure makes alike, so the spread of the onsets is unsure, and the birefringence may owe something to that order.", "The remaining notes are on the crystal's structure and ground state.", "The ground state's moments on plutonium are the spins alone, without the orbital moments that spin–orbit coupling brings. The real moments on plutonium, and their order, may be quite different, or they may vanish.", "A distortion to a lower symmetry strains the crystal by up to 0.4% and shifts atoms by up to 0.04 Å, which is averaged out in the structure that is given."]}, "run_times": {"this_property": ["HSE06 single point with band energies, 2 runs (12 atoms, 24 k-points, bands at 5 k-points, spin-polarised): 8.6 to 11 min each on 32 vCPUs.", "PBEsol+U single point, 2 runs (12 atoms, 12 k-points, spin-polarised): 24 s to 3.1 min each on 4 vCPUs (Intel Xeon).", "PBEsol+U search for the lowest filling of the orbitals (12 atoms, 12 k-points, spin-polarised, light settings): 2.3 min on 4 vCPUs (Intel Xeon).", "r²SCAN+rVV10 single point with independent-particle optics, 2 runs (12 atoms, 150 k-points, spin-polarised): 4.9 min (1 k-point for the optics, 43 empty bands) and 42 min (78 empty bands, k·p interpolation between the k-points) on 16 vCPUs (Intel Xeon).", "Together these used 23 vCPU-hours."]}}